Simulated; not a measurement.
{"capacitor": "A film of polar (Pca2₁) Hf₀.₅Zr₀.₅O₂ (001), 10 cation planes thick, at the polar bulk's lattice, between Ti-ended TiN(111) electrodes", "model": "It's a periodic stack at 0 K, which starts as one domain with abrupt, coherent interfaces, though the search may move their outermost anions. One slab of the electrode joins the film's top to the next image's bottom, which shorts the capacitor. The cell's area is 79.2 Å², each plane has 6 of the film's cations, and the electrodes are strained onto it. The alloy is one ordered arrangement, with the same composition in every layer, so its gap can differ from a random alloy's. Unless a change is named, the film starts stoichiometric, with each face ending in half of a plane of O, one for each outermost cation. Polarisation is counted from the cubic fluorite's, with every O kept between its two planes of cations.", "method": "Plane-wave PAW DFT in VASP 6.6.1 at 520 eV, with 2 irreducible k-points, Gaussian smearing of 0.15 eV and no spin. For each face the learned potential PET-MAD proposed structures, from a basin-hopping search of the registry and the outermost atoms' places, at one orientation of the electrode. Where it found several low ones, they were ranked by three DFT steps each, in a film of 6 cation planes whose middle was held as in the bulk. The whole stack's atoms and its third cell vector were then relaxed in r²SCAN+rVV10, with PET-MAD proposing the steps. Every other method is a single point on that structure. A barrier is the distance from the Fermi level to the film's band edge, extrapolated to its outermost cations along the straight line of the electrostatic potential at its middle's atoms, whose slope is the field. In a polar (001) fluorite that line is fitted with a tail from each face, which falls to 31% a plane, so its field is the one that the middle would have without the faces' distortions. r²SCAN+rVV10's edges are those of a crystal that repeats the film's middle, on a Γ-centred mesh and without spin–orbit coupling. Each other method's edges are those, moved by its difference from r²SCAN+rVV10 in the bulk. r²SCAN+rVV10, PBEsol, LDA and RPBE, whose gaps are too small, are each self-consistent in the whole stack, as is TASK, whose gap is wider. The values with HSE06's edges keep r²SCAN+rVV10's potential and Fermi level in the stack. The polarisation is the Berry phase of the crystal that repeats the middle, and the displacement field adds the electrons' response to the film's field, by PBEsol's optical permittivity. A layer's offset is null where it lacks a fifth or more of the bulk's anions. A contact is a pair within 1.2 times the sum of its covalent radii, and isn't a bond where anions lie between two metals.", "known_errors": "These ideal interfaces miss our marks against measured ones, which are rough, oxidised and full of defects. Our 52 barriers with HSE06's edges are a mean of 0.6 eV (28%) off, counting three that we couldn't calculate as wholly wrong, and their changes between electrodes 0.47 eV (94%), with 71% of signs right. In GaN the Fermi level always came out too near the valence band, by up to 1.2 eV. In our own tests, HSE06 in the whole stack differed from its edges alone by a mean of 0.15 eV, and by up to 0.7 (25%). An electrode twice as thick moved two stacks' barriers by up to 0.07 eV (3%), and Quantum ESPRESSO matched VASP's PBEsol barriers to a mean of 0.01 eV (under 1%). The barriers' changes on switching also miss our mark. Eight are a mean of 0.7 eV (130%) from measured ones, which is worse than guessing no change. SrRuO₃'s screening length on BaTiO₃ is 2.1 and 3.4 times two measured ones. An electrode twice as thick moved two stacks' changes by 0.05 eV (14 and 10%). Faces of nearly the same energy can have very different barriers, and the search can miss a lower one. Between HfO₂, Hf₀.₅Zr₀.₅O₂ and ZrO₂ on one electrode, beyond the usual shift between those films, 30% of the barriers differed by over 0.25 eV (14% of their mean), and the worst by 2.5 eV, which can reverse the change on switching. So such a difference may come from the face that was found, and not from the film or electrode.", "numerical_checks": "The relaxation took 10 DFT points, and left a largest force of 0.034 eV/Å. With the faces' tails fitted, r²SCAN+rVV10's voltage across the film, as the top's barrier less the bottom's, is -0.48 V, where a plain line gives -0.36. A single point with spin ended with moments of up to 0.27 µB, on Ti, and an energy 0.120 eV a cell lower. A finer k-mesh moves PBEsol's barriers by up to 0.026 eV (0.6% of its gap), and the voltage across the film from -0.424 to -0.383 V (by 10%). Spin moves r²SCAN+rVV10's barriers by up to 0.059 eV (1.3% of its gap), and the voltage across the film from -0.479 to -0.423 V (by 12%).", "the_film's_bulk": {"lattice": "stress-free", "atoms_in_its_cell": 12, "that_cell's_r²SCAN+rVV10_edges_A": [5.245, 5.035, 5.057], "angles_deg": [90.0, 90.0, 90.0], "gaps_eV": {"r²SCAN+rVV10": 4.59, "PBEsol": 4.03, "LDA": 3.97, "RPBE": 4.14, "TASK": 5.33, "HSE06": 5.75}, "the_polar_phase's_r²SCAN+rVV10_polarisation_across_the_film_uC_per_cm2": 54.7, "its_PBEsol_optical_permittivity": 5.22}, "the_electrodes": {"crystal": "rock-salt TiN", "face": "Ti-ended TiN(111)", "r²SCAN+rVV10_bulk_a_b_c_A": [4.222, 4.222, 4.222], "principal_strains_to_fit_the_film_percent": [1.4, 1.2], "atomic_planes": 7, "atoms_in_its_first_plane": {"Ti": 10}}, "on_switching": {"about": "The downward state is the upward one inverted. Each polarity has its own lowest interfaces, so these include any change in their bonding or registry, which a real electrode may not follow. The effective screening length is ε₀ times the barrier's change over the displacement field's, and is negative where that bonding outweighs the imperfect screening.", "either_electrode": {"electron_barrier_with_the_polarisation_pointing_away_less_towards_it_eV": {"r²SCAN+rVV10": 0.48, "PBEsol": 0.42, "LDA": 0.37, "RPBE": 0.43, "TASK": 0.61, "the_methods_agree_in_sign": "yes", "PBEsol_on_a_finer_k-mesh": 0.38, "r²SCAN+rVV10_with_spin": 0.42}, "r²SCAN+rVV10_effective_screening_length_A": 0.042}}, "polarised_upwards": {"outcome": "It stays polar, with 93% of the bulk's polarisation across its middle, though at a face it became distorted.", "between_the_outermost_cation_planes_A": 22.5, "barriers_at_the_bottom_and_top_eV": {"HSE06's edges on r²SCAN+rVV10's line-up": {"for_electrons": [1.31, 0.83], "for_holes": [4.44, 4.92]}, "r²SCAN+rVV10": {"for_electrons": [0.89, 0.41], "for_holes": [3.7, 4.18]}, "PBEsol": {"for_electrons": [0.75, 0.33], "for_holes": [3.27, 3.69]}, "LDA": {"for_electrons": [0.71, 0.33], "for_holes": [3.26, 3.64]}, "RPBE": {"for_electrons": [0.78, 0.35], "for_holes": [3.36, 3.79]}, "TASK": {"for_electrons": [1.12, 0.5], "for_holes": [4.2, 4.82]}, "PBEsol_on_a_finer_k-mesh": {"for_electrons": [0.73, 0.34], "for_holes": [3.29, 3.68]}, "r²SCAN+rVV10_with_spin": {"for_electrons": [0.83, 0.41], "for_holes": [3.76, 4.18]}}, "upward_field_in_the_film_MV_per_cm": {"r²SCAN+rVV10": -2.1, "PBEsol": -1.9, "LDA": -1.7, "RPBE": -1.9, "TASK": -2.7}, "r²SCAN+rVV10_in_the_middle": {"upward_polarisation_of_its_structure_at_no_field_uC_per_cm2": 51.1, "upward_displacement_field_uC_per_cm2": 50.2, "strain_across_the_film_percent": 0.1}, "r²SCAN+rVV10_cation_planes_from_the_bottom": {"height_A": [0.0, 2.49, 5.02, 7.55, 10.08, 12.62, 15.15, 17.68, 20.19, 22.5], "cations'_offset_above_their_layer's_anions_A": [null, 0.26, 0.27, 0.27, 0.27, 0.27, 0.27, 0.27, 0.18, null], "that_offset_in_the_bulk_A": [0.29, 0.29, 0.29, 0.29, 0.29, 0.29, 0.29, 0.29, 0.29, 0.29], "states_at_the_Fermi_level_per_eV_and_cation": [0.23, 0.013, 0.0018, 0.00017, 6.2e-05, 0.00023, 0.0016, 0.019, 0.066, 0.33], "nearest_phase_of_each_pair_of_neighbouring_layers": ["polar upwards", "polar upwards", "polar upwards", "polar upwards", "polar upwards", "polar upwards", "polar upwards", "polar upwards", "distorted"], "cations'_mean_Bader_charge_e": [2.19, 2.67, 2.67, 2.67, 2.67, 2.67, 2.67, 2.63, 2.54, 1.96]}, "r²SCAN+rVV10_interfaces": {"bottom": {"outermost_cations_to_the_electrode's_first_plane_A": 2.77, "that_plane's_buckling_A": 0.17, "outermost_non-metals'_heights_beyond_those_cations_A": {"O": [1.39, 1.43, 1.49, 1.52, 1.67, 1.67]}, "contacts_from_the_film_to_the_electrode": [{"pair": "O–Ti", "per_nm2": 22.7, "shortest_and_mean_A": [2.08, 2.16]}, {"pair": "Zr–Ti", "per_nm2": 13.9, "shortest_and_mean_A": [2.9, 3.47]}, {"pair": "Hf–Ti", "per_nm2": 13.9, "shortest_and_mean_A": [2.93, 3.46]}], "Bader_charge_of_the_electrode's_nearer_half_e_per_nm2": 6.13, "outermost_non-metals'_mean_Bader_charges_e": {"O": -1.4}, "search": "PET-MAD relaxed 192 structures, and DFT tried 4. In J/m² over the chosen one they had 0.05, 0.00, 0.08, 0.08 in r²SCAN+rVV10, roughly, and -0.01, 0.00, 0.02, 0.09 on PET-MAD."}, "top": {"outermost_cations_to_the_electrode's_first_plane_A": 2.63, "that_plane's_buckling_A": 0.21, "outermost_non-metals'_heights_beyond_those_cations_A": {"O": [1.25, 1.26, 1.27, 1.28, 1.44, 1.54]}, "contacts_from_the_film_to_the_electrode": [{"pair": "O–Ti", "per_nm2": 22.7, "shortest_and_mean_A": [2.08, 2.19]}, {"pair": "Hf–Ti", "per_nm2": 12.6, "shortest_and_mean_A": [2.86, 3.26]}, {"pair": "Zr–Ti", "per_nm2": 13.9, "shortest_and_mean_A": [2.88, 3.37]}], "the_film_is_reconstructed_here": "Its atoms under the outermost cations lie up to 0.9 Å from the bulk's sites.", "Bader_charge_of_the_electrode's_nearer_half_e_per_nm2": 5.9, "outermost_non-metals'_mean_Bader_charges_e": {"O": -1.41}, "search": "PET-MAD relaxed 192 structures, and DFT tried 4. In J/m² over the chosen one they had 0.00, 0.08, 0.08, 0.11 in r²SCAN+rVV10, roughly, and 0.00, 0.01, 0.04, 0.08 on PET-MAD."}}, "r²SCAN+rVV10_structure": {"formula": "O120Hf30Zr30Ti40N30", "cell_A": [[5.245, 0.0, 0.0], [0.005, 15.105, 0.0], [0.845, -7.494, 34.99]], "only_these_atoms_are_printed": "those from 0.7 Å inside the outermost cations' planes to 3.7 Å outside", "atoms_x_y_z_A": "Ti 3.41 11.98 -2.87; Ti 0.82 10.47 -2.85; Ti 0.76 13.51 -2.84; Ti 3.30 14.99 -2.78; Ti 3.43 2.87 -2.76; Ti 0.79 4.46 -2.76; Ti 0.70 1.42 -2.75; Ti 3.34 8.99 -2.74; Ti 3.39 5.94 -2.71; Ti 0.78 7.45 -2.70; O 4.33 10.56 -1.67; O 1.71 12.01 -1.67; O 4.26 1.27 -1.52; O 1.47 14.92 -1.49; O 4.12 13.53 -1.43; O 1.46 9.07 -1.39; Hf 5.10 15.03 -0.06; Zr 2.55 2.50 -0.02; Zr 2.54 7.55 -0.02; Hf 5.18 4.97 0.00; Hf 5.23 9.93 0.04; Zr 2.60 12.60 0.07; Zr 2.25 0.04 22.32; Hf 5.23 7.33 22.47; Hf 5.12 12.31 22.51; Zr 2.59 4.97 22.52; Hf 5.13 2.62 22.53; Zr 2.58 10.06 22.63; O 0.79 10.71 23.75; O 3.41 2.95 23.76; O 3.44 11.96 23.77; O 0.86 1.27 23.78; O 0.75 13.54 23.94; O 3.34 15.04 24.04; Ti 4.24 4.49 25.02; Ti 1.60 6.04 25.06; Ti 1.70 2.98 25.07; Ti 4.27 10.50 25.10; Ti 1.55 9.08 25.13; Ti 4.19 7.51 25.14; Ti 4.21 1.45 25.17; Ti 1.65 12.03 25.17; Ti 4.23 13.53 25.21; Ti 1.58 15.04 25.23; N 5.10 6.01 26.17; N 2.44 7.54 26.18"}}, "run_times": ["r²SCAN+rVV10 relaxation of the film's bulk crystal in VASP (12 atoms): 974 s on 32 vCPUs (AMD EPYC).", "r²SCAN+rVV10, PBEsol, LDA, RPBE, TASK band edges of the film's bulk crystal in VASP (12 atoms): 110 s on 32 vCPUs (AMD EPYC).", "HSE06 band edges of the film's bulk crystal in VASP (12 atoms): 2,856 s on 32 vCPUs (AMD EPYC).", "r²SCAN+rVV10 Berry phases and PBEsol optical permittivity of the film's bulk crystal in VASP (12 atoms): 1,084 s on 32 vCPUs (AMD EPYC).", "r²SCAN+rVV10 relaxation of an electrode's bulk crystal in VASP (8 atoms): 752 s on 16 vCPUs (AMD EPYC).", "search for an interface's structure with the learned potential PET-MAD, 2 runs (142 atoms): 795 to 835 s each on 32 vCPUs (AMD EPYC).", "first relaxation of a capacitor with the learned potential PET-MAD, 8 runs (178 to 250 atoms): 21 to 47 s each on 8 vCPUs (AMD EPYC).", "r²SCAN+rVV10 relaxation of a capacitor in VASP, with steps from PET-MAD, 9 runs (178 to 250 atoms): 3,230 to 13,158 s each on 32 vCPUs (AMD EPYC, Intel Xeon).", "r²SCAN+rVV10 single point of a capacitor in VASP, with Bader charges by critic2 (250 atoms): 5,225 s on 32 vCPUs (AMD EPYC).", "PBEsol, LDA, RPBE single points of a capacitor in VASP (250 atoms): 6,752 s on 32 vCPUs (AMD EPYC).", "PBEsol single point of a capacitor in VASP (250 atoms): 5,133 s on 32 vCPUs (Intel Xeon).", "r²SCAN+rVV10 single point of a capacitor with spin in VASP (250 atoms): 5,135 s on 32 vCPUs (AMD EPYC).", "TASK single point of a capacitor in VASP (250 atoms): 2,856 s on 32 vCPUs (Intel Xeon).", "r²SCAN+rVV10 band edges and Berry phase of a crystal that repeats the film's middle in VASP (12 atoms): 183 s on 32 vCPUs (AMD EPYC)."]}